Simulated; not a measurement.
{"formula": "MnSiO3", "space_group": "Pbcn", "property": "magnetic ground state among collinear orders", "method": {"name": "r²SCAN+U (U = 1.7 eV on Mn)", "program": "dft", "known_error": "On oxides and halides with a U in our tests, it told rightly whether a magnet has a net moment or is an antiferromagnet in 158 of 184, missed measured ordered moments by 0.3 μB on average, and gave an order to 10 of 11 that really have none. Its competing phases and elements may have used one too. Put on one zero, their energies agreed within 0.13 meV per atom in nine of ten, but about one magnetic run in fifty ended in another state."}, "notes": ["The moments are spins alone, and a site's is that within a sphere whose radius is about 0.4 of its atom's shortest bond.", "A label such as Mn1 counts that element's sites, in the structure's order.", "In our tests on oxides of divalent Mn or Ni, the gap in r²SCAN with a U was mostly too narrow, by up to 1.8 eV."], "caution": "Some of these results are doubtful; see the notes after them.", "values": {"magnetic_order": "antiferromagnetic", "kind_of_order_is_decided_in_this_method": true, "net_moment_μB_per_formula_unit": 0.0, "site_moments_μB": {"Mn1": [4.23, -4.23], "Mn2": [4.16, -4.16]}, "list_of_orders": [{"order": "the ground state's order (spins opposed in all of the Mn1–Mn2 pairs at 3.11 Å, all of the Mn1–Mn1 pairs at 3.26 Å, none of the Mn1–Mn2 pairs at 4.88 Å and all of the Mn2–Mn2 pairs at 5.03 Å)", "energy_meV_per_magnetic_atom": -8.3}, {"order": "spins opposed in all of the Mn1–Mn2 pairs at 3.11 Å, all of the Mn1–Mn1 pairs at 3.26 Å, half of the Mn1–Mn2 pairs at 4.88 Å and all of the Mn2–Mn2 pairs at 5.03 Å", "energy_meV_per_magnetic_atom": -8.3}, {"order": "spins opposed in all of the Mn1–Mn2 pairs at 3.11 Å, all of the Mn1–Mn1 pairs at 3.26 Å, all of the Mn1–Mn2 pairs at 4.88 Å and all of the Mn2–Mn2 pairs at 5.03 Å", "energy_meV_per_magnetic_atom": -8.3}, {"order": "parallel spins", "energy_meV_per_magnetic_atom": 0}]}, "structure": {"cell": {"a": 9.442, "b": 9.155, "c": 5.395}, "sites": [["Mn", "4c", 0, 0.1007, 0.25], ["Mn", "4c", 0, 0.7361, 0.25], ["Si", "8d", 0.2057, 0.4127, 0.0856], ["O", "8d", 0.123, 0.0914, 0.587], ["O", "8d", 0.1271, 0.258, 0.0656], ["O", "8d", 0.1504, 0.4969, 0.8308]], "relaxed_in": "r²SCAN+U (U = 1.7 eV on Mn)", "starting_structure": "a calculated one from the Alexandria database"}, "ground_state": {"method": "r²SCAN+U", "program": "dft", "energy_above_hull_meV_per_atom": 6}, "notes_on_the_results": {"notes": ["By their coarse meshes of k-points, the list's energies can be several meV off.", "The crystal lies 6 meV per atom above another structure of this formula, a measured one (COD 1544673) in space group P-1.", "Spins are opposed in all of the Mn1–Mn2 pairs at 3.08 Å and in all of the Mn1–Mn1 pairs at 3.27 Å. The spins form alternating (001) layers, 2.7 Å apart.", "This is the lowest state found from 57 collinear starts. The list's distances and energies, per Mn, are from rougher runs with fewer k-points, on the structure relaxed from parallel spins. With the two compared states relaxed and with the full k-points, this state lies 9.5 meV per Mn below parallel spins. The list leaves out further states, from −8.1 up."]}}